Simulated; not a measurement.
{"formula": "CdZnS2", "space_group": "Pmc2_1", "property": "point defect", "of": {"defect": "interstitial S"}, "method": {"name": "HSE06 supercell at one k-point, with the atoms held where r²SCAN left them after a search in PBEsol, and corrected for its size", "program": "VASP 6.6.1, with our DFT code for the band gap and the permittivities, and pydefect 0.10.1 for the correction", "known_error": "This sort of defect wasn't checked systematically, but donors' levels deeper than 0.1 eV were 0.3 eV from measured ones on average, and anion vacancies' 0.5 eV."}, "notes": ["Charges from +4 to −2 were calculated, in a supercell of 48 atoms whose images lie 9.5 Å apart. There, at one mean-value k-point, away from Γ, VASP relaxed 25 defect structures with PBEsol, and then, with r²SCAN, the best at each charge that the defect held. A relaxation stops, often at its first step in the second functional, once it is predicted to gain under 4 meV more in the first or 8 meV in the second, and that gain is counted. One that runs out of steps may have up to 50 meV left. The size correction (after Kumagai and Oba) uses a static permittivity of 8.6 to 9.1 by axis.", "Each charge's spin was chosen at a k-point that splits degenerate levels, and in PBEsol unless another came close there, so a higher one may be the true one. Only its likeliest places were calculated, so a lower one may have been missed. Only the nearest neighbours are listed, so longer bonds may be left out.", "The remaining notes are on the crystal's structure and ground state.", "The gap in r²SCAN is typically 20 to 30% too narrow, by our tests."], "caution": "Some of these results are doubtful; see the notes after them.", "structure": {"cell": {"a": 3.951, "b": 6.937, "c": 6.516}, "sites": [["Cd", "2a", 0, 0.1718, 0], ["Zn", "2b", 0.5, 0.338, 0.4961], ["S", "2a", 0, 0.1803, 0.3903], ["S", "2b", 0.5, 0.3533, 0.8548]], "relaxed_in": "r²SCAN", "starting_structure": "a calculated one from the Alexandria database"}, "values": {"host_band_gap_eV": 2.62, "stable_charges": [2, 1, 0], "transition_levels": [{"charges": "+2/+1", "above_valence_band_eV": 0.06, "below_conduction_band_eV": 2.55}, {"charges": "+1/0", "above_valence_band_eV": 0.49, "below_conduction_band_eV": 2.13}]}, "ground_state": {"method": "r²SCAN", "program": "our DFT code", "energy_above_hull_meV_per_atom": 13, "magnetic_order": "none"}, "notes_on_the_results": {"notes": ["VASP then ran HSE06 on five of the defect's structures and on the perfect cell, with the atoms held. Those are the states that were stable in r²SCAN or might become so, and the hybrid hasn't tested any other charge. The valence-band top is the perfect cell's highest level, moved by r²SCAN's step from its k-point to the true top, and the gap of 2.6 eV is HSE06's by our DFT code.", "As the Fermi level rises through the gap, the defect's charge goes from +2 to +1, then 0. (+2/+1) lies 0.06 eV above the valence-band top and 2.55 eV below the conduction-band bottom. (+1/0) lies 0.49 eV above the valence-band top and 2.13 eV below the conduction-band bottom. No negative state was found to be stable in the gap (though the crossing (0/−2) lies only 0.15 eV inside the conduction band).", "Counting from the valence-band top, the study from r²SCAN's energies, in the same gap, has (+1/0) at 0.53 eV.", "At a charge of 0, it has 1 S at 2.13 Å and 1 Zn at 2.27 Å, and one S atom has moved 1.2 Å away from it. At a charge of +1, with one unpaired electron and 80% of the atoms' spin on two S, it has 1 S at 2.03 Å and 1 Zn at 2.35 Å, and one S atom has moved 1.1 Å away from it. At a charge of +2, it has 2 S at 2.10 Å, and 2 S atoms have moved 0.8 to 0.9 Å off their sites.", "That near the valence-band top, and at so high a charge, (+2/+1) may not lie in the gap at all, given the error of the correction for the cell's size.", "HSE06 often makes so wide a gap too narrow, by a few tenths of an eV or, in the widest, by over 2 eV, so levels may lie further from one edge or both than is given, and one just inside the true gap may be missed.", "Another form of this crystal is 5 meV per atom lower, so this one may be unstable to a distortion that this supercell can't hold."]}, "run_times": {"this_property": ["Our DFT code, r²SCAN single point (8 atoms, 54 k-points): 10 s on 4 vCPUs (AMD EPYC).", "Our DFT code, HSE06 single point (8 atoms, 54 k-points): 39 s on 16 vCPUs (AMD EPYC).", "Our DFT code, r²SCAN single point with band energies (8 atoms, 108 k-points, bands at 4 k-points): 12 s on 4 vCPUs (AMD EPYC).", "Our DFT code, r²SCAN DFPT Γ-point phonons, permittivity and Born charges with their ground state (8 atoms, 90 k-points, further k-points of its own for the field's response): 36 s on 16 vCPUs (AMD EPYC).", "pydefect, finite-size charge corrections, 37 runs: 2 to 5 s each on 4 vCPUs (Intel Xeon), summing to 88 s.", "Its runs, timed or not, include those on the perfect crystal, and the semilocal search for the defect's structures."]}}